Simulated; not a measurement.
{"molecule": "SiHMe3", "what": "The cross section and rate for the ionisation of trimethylsilane by electrons, with its polarisability, in the gas", "formula": "C3H10Si", "ligands": {"Me": "methyl"}, "about": "Each species is calculated as one molecule in vacuum, in its lowest form found. Molecules are chosen to fill series, and some have never been made.", "series": ["The ions of MHMe3, in the gas", "The ions of SiMe3X, in the gas", "The ions of SiHX3, in the gas", "The ions of SiH₄₋ₙMeₙ, in the gas", "The ions of SiHMeₙ, in the gas"], "method": {"structure": "The lowest form found of the neutral, a singlet, from starts that the learned potential OrbMol-v2 proposed. It was relaxed in ωB97X-D3(BJ), in PySCF.", "cross_section": "The binary-encounter-Bethe (BEB) model of Kim and Rudd (Phys. Rev. A 50, 3954), a formula with no fitted constant, on the binding and kinetic energies of Hartree–Fock orbitals from PySCF 2.15.1. Those are in def2-TZVP. The level with the largest share (95%) of the orbital that ωB97X-D3(BJ)'s ion lacks is moved to ωB97M-V's vertical ionisation energy, as is any that lies above that, and the others keep Hartree–Fock's energies, which are often too deep. The rates depend strongly on those levels, so they're rougher than the peak. It's the total over all the ions that a collision gives, but leaves out excitation followed by autoionisation. Orbitals of like energies are listed together. Atoms beyond Ne have that basis uncontracted, and SBKJC core potentials, after Huo and Kim (Chem. Phys. Lett. 319, 576). Ionisation from those cores is left out.", "on_G₀W₀'s_levels": "The same sum, on ωB97X-D3(BJ)'s orbitals in that basis, with their binding energies from PySCF's G₀W₀ (density-fitted, by analytic continuation), and with no level moved. Each estimates a band of the photoelectron spectrum, without spin–orbit coupling, though beyond about 20 eV a real band often breaks up into satellites. Levels that DFT puts deeper than 40 eV only keep DFT's energies, and are marked so. A level's make-up is Löwdin's, in the free atoms' orbitals.", "dipole_and_polarisability": "ωB97M-V without its VV10 term, in PySCF, with all electrons in x2c-TZVPPall and diffuse functions. The polarisability is the electronic part alone, from the dipole in small static fields."}, "checks_against_measurements": ["On 13 measured peak cross sections of main-group molecules (etchants, CO2 and halides of Si, Ga, Ge and Sn), BEB on Hartree–Fock's levels is off by a mean of 1.54 Å² (20.6%), and it misses the limits that were set beforehand (20% in values, 50% in their differences, and 85% of those with the right sign). Its mean signed error is -9.8%, and its largest is 3.71 Å². Its differences between related molecules are 38% off, and 10 of the 11 that are clearly not zero have the right sign. On those 13, BEB on G₀W₀'s levels is off by 22.7%, and misses the limits too. On 7 more (alcohols, oxides of nitrogen and C2H2), which are too few to judge, the two are off by 12.5% and 20.6%, or 16.1% and 19.5% with a rough value for SiMe4.", "The rates, and the cross sections away from the peak, aren't checked.", "On 240 measured photoelectron bands up to 20 eV, of 50 small closed-shell molecules with no metal (matched in order), G₀W₀ is off by a mean of 0.24 eV (1.6%) and at most 1.0 eV, which passes the limit of 3% that was set beforehand. On 58 measured first bands of closed shells, many with heavy atoms, G₀W₀ is off by a mean of 0.15 eV (1.3%) and at most 0.5 eV, which passes the limit of 3% that was set beforehand. Radicals' aren't checked.", "On 16 measured polarisabilities (of hydrides, halides, three metallocenes and OsO4), ωB97M-V is off by a mean of 0.31 Å³ (3.6%), which passes the limit of 6% that was set beforehand, as do its trends. It had no case like this one, so this counts as unchecked."], "vertical_ionisation_energy_eV": {"ωB97M-V": 10.73, "PBE0-D3(BJ)": 10.48, "r²SCAN-D4": 10.28, "B2GP-PLYP-D3(BJ)": 10.76, "CCSD(T)": 10.9}, "Hartree–Fock_orbitals_[binding_eV,kinetic_eV,electrons]": [[11.7, 28.3, 4, "moved to the ionisation energy"], [12.0, 20.6, 2], [14.4, 26.6, 2], [14.6, 25.7, 4], [15.2, 23.9, 4], [15.5, 22.4, 2], [17.5, 17.2, 2], [25.0, 33.0, 4], [26.2, 28.2, 2], [304.8, 435.9, 6]], "BEB_cross_section_Å²": {"12 eV": 0.307, "15 eV": 1.42, "20 eV": 4.5, "30 eV": 8.79, "50 eV": 12.1, "70 eV": 12.6, "100 eV": 12.1, "200 eV": 9.36, "500 eV": 5.37, "1000 eV": 3.22}, "its_peak": {"eV": 70, "Å²": 12.6}, "BEB_rate_coefficient_for_Maxwellian_electrons_m³_per_s": {"kT = 2 eV": {"value": 2.3e-16, "with_the_methods'_highest_and_lowest_ionisation_energies": [2.1e-16, 2.8e-16]}, "kT = 3 eV": {"value": 2.1e-15, "with_the_methods'_highest_and_lowest_ionisation_energies": [2e-15, 2.4e-15]}, "kT = 5 eV": {"value": 1.6e-14, "with_the_methods'_highest_and_lowest_ionisation_energies": [1.5e-14, 1.7e-14]}, "kT = 10 eV": {"value": 8.6e-14, "with_the_methods'_highest_and_lowest_ionisation_energies": [8.5e-14, 9e-14]}}, "on_G₀W₀'s_levels": {"G₀W₀_levels_[binding_eV,kinetic_eV,electrons,make-up]": [[11.1, 28.9, 4, "69% C 2p"], [11.4, 21.0, 2, "51% H 1s, 23% C 2p"], [13.7, 27.3, 2, "58% C 2p, 40% H 1s"], [13.9, 26.2, 4, "59% C 2p, 38% H 1s"], [14.4, 24.2, 4, "59% C 2p, 34% H 1s"], [14.7, 22.5, 2, "56% C 2p, 32% H 1s"], [16.3, 17.7, 2, "41% C 2p, 27% Si 3s"], [22.1, 33.9, 4, "52% C 2s, 37% H 1s"], [23.1, 28.2, 2, "49% C 2s, 33% H 1s"], [278.9, 435.5, 6, "99% C 1s", "DFT's"]], "BEB_cross_section_Å²": {"12 eV": 0.265, "15 eV": 1.6, "20 eV": 4.98, "30 eV": 9.62, "50 eV": 13.0, "70 eV": 13.5, "100 eV": 12.9, "200 eV": 9.92, "500 eV": 5.66, "1000 eV": 3.39}, "its_peak": {"eV": 68, "Å²": 13.5}, "BEB_rate_coefficient_for_Maxwellian_electrons_m³_per_s": {"kT = 2 eV": 2.3e-16, "kT = 3 eV": 2.3e-15, "kT = 5 eV": 1.7e-14, "kT = 10 eV": 9.4e-14}, "agreement": "Its first level, at 11.09 eV, is 3% above ωB97M-V's vertical ionisation energy without its spin–orbit shift. Its peak is 7% above that on Hartree–Fock's levels, and its rate at kT = 3 eV is 7% above theirs."}, "in_ωB97M-V": {"dipole_moment_D": 0.57, "mean_polarisability_Å³": 9.94}, "atoms_in_ωB97X-D3(BJ)_Å": "Si 0.000 0.000 0.000; H -1.475 -0.203 0.126; C 0.873 -1.174 1.170; H 0.575 -0.989 2.214; H 1.967 -1.050 1.102; H 0.636 -2.223 0.930; C 0.405 1.774 0.445; H 0.100 2.003 1.479; H -0.111 2.480 -0.225; H 1.489 1.959 0.363; C 0.510 -0.353 -1.768; H -0.005 0.321 -2.472; H 1.596 -0.212 -1.896; H 0.267 -1.390 -2.052", "run_times": ["ωB97X-D3(BJ) relaxations of a neutral species, with its vibrations, and its single points in four functionals and with spin–orbit coupling, and its ions at that structure, its Hartree–Fock orbitals and its dipole in small fields, in PySCF (14 atoms): 349 s on 4 vCPUs (AMD EPYC).", "ωB97X-D3(BJ) single points of a neutral and its cation, with the neutral's Hartree–Fock orbitals and G0W0 levels, in PySCF (14 atoms): 60 s on 4 vCPUs (Intel Xeon)."]}